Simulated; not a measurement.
{"formula": "Na3AgO2", "space_group": "Ibam", "property": "point defect", "of": {"defect": "Ag on Na's site", "site": ["Na", "4a", 0, 0, 0.25]}, "method": {"name": "HSE06 supercell at one k-point, with the atoms held where r²SCAN left them after a search in PBEsol, and corrected for its size", "program": "VASP 6.6.1, with our DFT code for the band gap and the permittivities, and pydefect 0.10.1 for the correction"}, "notes": ["Where Ag has a partly filled d or f shell, its levels are less sure, since its structures and spins come from semilocal functionals, and a hybrid too can misplace such a shell.", "An electron that might trap itself beside it wasn't sought. Only the nearest neighbours are listed, so longer bonds may be left out.", "The remaining notes are on the crystal's structure and ground state.", "r²SCAN puts Cu's and Ag's filled d levels too high, so such a compound's gap is typically 0.8 to 1.5 eV too narrow, and can close."], "caution": "The crystal's structure or ground state is in some doubt; see the notes after the results.", "structure": {"cell": {"a": 5.432, "b": 10.843, "c": 5.882}, "sites": [["Na", "4a", 0, 0, 0.25], ["Na", "8g", 0, 0.2604, 0.25], ["Ag", "4d", 0.5, 0, 0], ["O", "8j", 0.2258, 0.1353, 0]], "relaxed_in": "r²SCAN", "starting_structure": "a measured one from the Crystallography Open Database"}, "values": {"host_band_gap_eV": 2.28, "stable_charges": [0], "transition_levels": []}, "ground_state": {"method": "r²SCAN", "program": "our DFT code", "energy_above_hull_meV_per_atom": 0, "magnetic_order": "none"}, "notes_on_the_results": {"notes": ["Charges from +2 to −2 were calculated, in a supercell of 60 atoms whose images lie 10.2 Å apart. There, at one mean-value k-point, away from Γ, VASP relaxed 18 defect structures with PBEsol, and then, with r²SCAN, the best at each charge that the defect held. A relaxation stops, often at its first step in the second functional, once it is predicted to gain under 4 meV more in the first or 8 meV in the second, and that gain is counted. One that runs out of steps may have up to 50 meV left. The size correction (after Kumagai and Oba) uses a static permittivity of 6.8 to 7.1 by axis. Of two sites it is on the one that is lowest at a charge of 0, by 0.00 eV in PBEsol. Its other charges were started only there, and on another site its levels may differ.", "VASP then ran HSE06 on two of the defect's structures and on the perfect cell, with the atoms held. Those are the states that were stable in r²SCAN or might become so, with any other spin that lay lowest in PBEsol but that neither of the two could hold, and the hybrid hasn't tested any other charge. The valence-band top is the perfect cell's highest level, moved by r²SCAN's step from its k-point to the true top, and the gap of 2.3 eV is HSE06's by our DFT code.", "The defect is neutral at every Fermi level, with no level found in the gap. No positive state was found to be stable in the gap. No negative state was found to be stable in the gap (though the crossing (0/−1) lies only 0.38 eV inside the conduction band).", "Counting from the valence-band top, the study from r²SCAN's energies, in the same gap, has no level in the gap.", "At a charge of 0, it has 4 O at 2.47 Å and 4 Na at 2.83 to 2.95 Å, where Na had 4 O at 2.41 Å and 4 Na at 2.82 to 2.94 Å.", "The remaining notes are on the crystal's structure and ground state.", "Learned potentials relaxed some other structures of this formula and put them higher, and DFT didn't calculate them, so one may still be lower."], "on_the_method": {"known_error": "This sort of defect wasn't checked systematically, but donors' levels deeper than 0.1 eV were 0.3 eV from measured ones on average, and anion vacancies' 0.5 eV."}}, "run_times": {"this_property": ["Our DFT code, r²SCAN single point (12 atoms, 72 k-points): 8 s on 4 vCPUs (AMD EPYC).", "Our DFT code, HSE06 single point with band energies (12 atoms, 75 k-points, bands at 1 k-point): 37 s on 16 vCPUs (AMD EPYC).", "Our DFT code, r²SCAN single point with band energies (12 atoms, 135 k-points, bands at 4 k-points): 12 s on 4 vCPUs (AMD EPYC).", "Our DFT code, r²SCAN DFPT Γ-point phonons, permittivity and Born charges with their ground state (12 atoms, 96 k-points, further k-points of its own for the field's response): 38 s on 16 vCPUs (AMD EPYC).", "pydefect, finite-size charge corrections, 19 runs: 2 to 3 s each on 4 vCPUs, summing to 39 s.", "Its runs, timed or not, include those on the perfect crystal, and the semilocal search for the defect's structures."]}}